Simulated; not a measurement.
{"formula": "LiAgS4O14", "space_group": "P-1", "property": "refractive index and optical absorption", "method": {"name": "r²SCAN by independent particles, moved to HSE06's gap, without excitons, local fields, phonons or spin–orbit coupling", "program": "dft", "known_error": "In our tests on 54 crystals with direct gaps over 1.2 eV, it missed the refractive index measured below the gap by 3% on average, while Abbe numbers were about a quarter too high, and absorption near the edge was often only half the measured."}, "notes": ["Local fields, which are strong in a molecule or a molecular ion, would lower the index most along its bonds, and can halve the birefringence.", "The onsets share the error of HSE06's gap. In our one test on a compound with trivalent Cu, Ag or Au, the mixed-valent AgO, HSE06's gap was a few tenths of an eV narrower than the measured one, though it often overstates other metals' gaps between d levels.", "Coordinates of k are in the reciprocal axes of the conventional cell.", "The remaining notes are on the crystal's structure and ground state.", "In our tests on oxides and fluorides of Cu or Ag that is beyond divalent, the gap in r²SCAN was typically 45 to 65% narrower than HSE06's, which may itself be too wide."], "structure": {"cell": {"a": 5.386, "b": 6.636, "c": 8.478, "alpha": 107.56, "beta": 90.28, "gamma": 103.1}, "sites": [["Li", "1a", 0, 0, 0], ["Ag", "1g", 0, 0.5, 0.5], ["S", "2i", 0.1478, 0.3247, 0.7668], ["S", "2i", 0.4377, 0.7481, 0.773], ["O", "2i", 0.0568, 0.5829, 0.29], ["O", "2i", 0.0702, 0.2672, 0.9113], ["O", "2i", 0.2385, 0.1783, 0.6336], ["O", "2i", 0.2793, 0.8847, 0.8581], ["O", "2i", 0.2908, 0.1706, 0.2052], ["O", "2i", 0.364, 0.6539, 0.589], ["O", "2i", 0.3884, 0.54, 0.8414]], "relaxed_in": "r²SCAN", "starting_structure": "a guess, made by putting other elements into another crystal's structure, and relaxing or resizing it with learned potentials"}, "values": {"refractive_index_at_long_wavelengths": 1.89, "electronic_permittivity": 3.59, "refractive_index_at_589_nm": 2.34, "refractive_index_at_589_nm_by_polarisation": {"at 49° from b": 1.63, "at 48° from b": 2.31, "at 31° from c": 2.91}, "birefringence_at_long_wavelengths": 0.555, "birefringence_at_589_nm": 1.28, "abbe_number": null, "onset_of_direct_absorption_at_1_per_μm_eV": 2.34, "onset_above_band_gap_eV": 0.01, "onset_of_direct_absorption_at_10_per_μm_eV": 2.38, "direct_absorption_at_589_nm_per_μm": 0, "efficiency_of_an_ideal_solar_cell_0.5_μm_thick_by_direct_absorption_percent": 15.2}, "ground_state": {"method": "r²SCAN", "program": "dft", "energy_above_hull_meV_per_atom": 10, "magnetic_order": "none"}, "notes_on_the_results": {"notes": ["Every transition is moved up by 0.92 eV, which makes the least direct gap 2.34 eV, as in HSE06. That is also its band gap, to within 0.02 eV.", "The transition across r²SCAN's least direct gap, at a point near k = (0.26, 0.09, 0.27), is weak: its Kane energy 2|p|²/m is 0.13 eV, as a mean over polarisations. No transition at that point up to 3.0 eV higher has a mean Kane energy of 1 eV. But absorption is strong just above that gap, so the transition across the least direct gap doesn't describe the edge.", "The polarisations' onsets lie close together: their spread, from where one reaches 1 per μm to where all do, is 0.03 eV.", "Up to 9 eV, the mean ε₂, smoothed by 0.1 eV, has 5 peaks, of which the lowest in energy and the most prominent are 8.3 at 2.5 eV, 2.8 at 3.4 eV, 0.93 at 4.2 eV and 1.0 at 5.2 eV.", "The mean index rises by 0.4945 from 656 to 486 nm, for an Abbe number of 2.7, which doesn't count, since the crystal absorbs at or near those wavelengths.", "Sunlight (AM1.5G) offers 8.5 mA/cm² above the band gap of 2.33 eV, of which a film 500 nm thick on a mirror, with no reflection at its front, absorbs 8.2. With only the radiative loss of a perfect absorber with that gap, a film's efficiency would be 15.2%.", "In hindsight, the test on AgO probably shows no error of HSE06's."]}, "run_times": {"this_property": ["HSE06 single point with band energies (20 atoms, 60 k-points, bands at 9 k-points): 28 s on 16 vCPUs (AMD EPYC).", "r²SCAN single point with independent-particle optics (20 atoms, 72 k-points, 36-point k-mesh for the optics, 126 bands, k·p interpolation between the k-points): 16 s on 16 vCPUs (AMD EPYC).", "r²SCAN single point with independent-particle optics (20 atoms, 72 k-points, 1 k-point for the optics, 26 empty bands): 12 s on 16 vCPUs (AMD EPYC).", "Together these used 15 vCPU-minutes."]}}